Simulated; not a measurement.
{"formula": "RuPS", "space_group": "P2_1/c", "property": "point defect", "of": {"defect": "Br on S's site"}, "method": {"name": "r²SCAN supercell at one k-point, searched from several starting structures in PBEsol, corrected for its size, and set against HSE06's band edges", "program": "VASP 6.6.1, with our DFT code for the band edges and the permittivity, and pydefect 0.10.1 for the correction"}, "notes": ["Charges from +1 to −1 were calculated, in a supercell of 72 atoms whose images lie 11.0 Å apart. There, at one mean-value k-point, away from Γ, VASP relaxed eleven defect structures with PBEsol, and then, with r²SCAN, the best at each charge that the defect held. A relaxation stops, often at its first step in the second functional, once it is predicted to gain under 4 meV more in the first or 8 meV in the second, and that gain is counted. One that runs out of steps may have up to 50 meV left. The size correction (after Kumagai and Oba) uses a static permittivity of 22 to 25 by axis.", "Br₂ is taken as no richer than at 1000 K and 1 bar, and all else is at 0 K.", "Only the nearest neighbours are listed, so longer bonds may be left out."], "caution": "The crystal's structure or ground state is in some doubt; see the notes after the results.", "values": {"host_band_gap_eV": 1.24, "stable_charges": [1, 0, -1], "transition_levels": [{"charges": "+1/0", "above_valence_band_eV": 0.84, "below_conduction_band_eV": 0.4}, {"charges": "0/-1", "above_valence_band_eV": 1.11, "below_conduction_band_eV": 0.13}], "formation_energy_with_fermi_level_at_valence_band_top_eV": {"+1": 1.65, "0": 2.49, "-1": 3.6}, "formation_energy_with_fermi_level_in_mid_gap_eV": 2.27, "growth_for_these_energies": {"favours_the_defect": "most", "chemical_potentials_from_elements_at_0_K_eV": {"Br": -1.08, "S": -0.83}, "in_equilibrium_with": ["the phases into which the crystal would decompose, in its place", "Br₂ gas at 1000 K and 1 bar", "solid RuP₂ from the Materials Project", "solid RuS₂ from the Materials Project", "solid RuP from the Materials Project"]}, "unpaired_electrons": {"+1": 0, "0": 1, "-1": 0}, "capture_of_a_carrier": {"charge_before": 0, "captures": "hole", "zero_phonon_line_eV": 0.84, "relaxation_energy_eV": 0.2, "mean_phonon_energy_meV": 34, "huang_rhys_factor": 5.8, "classical_barrier_to_nonradiative_capture_eV": 0.5, "emission_peak_if_radiative_eV": 0.63, "emission_width_at_300_K_eV": 0.26}}, "structure": {"cell": {"a": 5.747, "b": 5.772, "c": 5.812, "beta": 110.7}, "sites": [["Ru", "4e", 0.226, 0.0023, 0.2073], ["P", "4e", 0.3489, 0.1216, 0.6278], ["S", "4e", 0.1646, 0.6211, 0.309]], "relaxed_in": "r²SCAN", "starting_structure": "a calculated one from the Materials Project"}, "ground_state": {"method": "r²SCAN", "program": "our DFT code", "energy_above_hull_meV_per_atom": 92, "magnetic_order": "none"}, "notes_on_the_results": {"notes": ["Aligned by the mean electrostatic potential, HSE06's valence-band top lies 0.44 eV below r²SCAN's, and its conduction-band bottom 0.10 eV above r²SCAN's, whose gap is 0.69 eV with the supercell's settings. Unless it is said below, a deep level stays put while those edges move, so its depth changes by that edge's shift.", "At a charge of +1, it has 3 Ru at 2.41 Å and 1 P at 2.44 Å, where S had 1 P at 2.23 Å and 3 Ru at 2.33 Å. At a charge of 0, with one unpaired electron and 65% of the atoms' spin on two Ru, it has 1 P at 2.42 Å and 3 Ru at 2.43 to 2.47 Å, where S had 1 P at 2.23 Å and 3 Ru at 2.33 Å. At a charge of −1, it has 1 P at 2.41 Å and 3 Ru at 2.45 to 2.51 Å, where S had 1 P at 2.23 Å and 3 Ru at 2.33 Å.", "These energies put the crystal 12 meV per atom above its competing phases of other formulas, which is within the functional's error, so it is taken as level with them, which narrows the chemical potentials' range or fixes them.", "At a charge of 0 the defect can capture a hole from the valence-band top, which frees 0.84 eV. The atoms then move, by 1.5 amu^½ Å in mass-weighted distance, and give 0.20 eV to phonons, so the emission peaks at 0.63 eV. Of that relaxation, 0.02 eV is the correction for the cell's size, mostly for the ions' polarisation beyond it. The motion and its forces are only those within the cell. By the forces that set off that motion, the phonons' mean energy is 34 meV, and so the Huang–Rhys factor is 5.8. That makes the band 0.20 eV wide at half its height in the cold, and 0.26 eV at 300 K. The two states' parabolas cross 0.50 eV up, which is the classical barrier to capture without light. Any error in HSE06's gap passes into these energies. Stiff modes rule the phonons' mean energy, so the Huang–Rhys factor is a lower bound. In our tests in GaN, this method's emission peaks were 0.15 to 0.9 eV too low.", "The remaining notes are on the crystal's structure and ground state.", "The crystal lies 92 meV per atom above another structure of this formula, one from our own calculations in space group P2_1/c too but with its atoms arranged differently.", "At its size, the gap in r²SCAN is typically 20 to 40% too narrow, by our tests, and can be under half the real one."], "on_the_method": {"known_error": "Twenty donors' levels were 0.15 eV from measured ones on average, but the seven deeper than 0.1 eV were 0.4 off and the worst 1.4; formation energies were 0.5 eV off for Schottky and Frenkel pairs, nearly all in halides, and a like calculation of neutral oxygen vacancies was 0.8 eV off."}}, "run_times": {"this_property": ["Our DFT code, r²SCAN single point (12 atoms, 48 k-points): 8 s on 4 vCPUs (AMD EPYC).", "Our DFT code, HSE06 single point with band energies (12 atoms, 90 k-points, bands at 5 k-points): 2.1 min on 16 vCPUs (AMD EPYC).", "Our DFT code, r²SCAN single point with band energies (12 atoms, 96 k-points, bands at 4 k-points): 9 s on 4 vCPUs (AMD EPYC).", "Our DFT code, r²SCAN DFPT Γ-point phonons, permittivity and Born charges with their ground state (12 atoms, 150 k-points, further k-points of its own for the field's response): 54 s on 16 vCPUs (AMD EPYC).", "pydefect, finite-size charge corrections, 12 runs: 2 to 3 s each on 4 vCPUs (Intel Xeon), summing to 25 s.", "Its runs, timed or not, include those on the perfect crystal, and any on an element, but not those behind its hull of competing phases."]}}